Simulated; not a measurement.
{"formula": "Cr2GeN", "space_group": "Cmcm", "property": "orbital make-up of the electronic states", "method": {"name": "r²SCAN, with Löwdin's projections of the states", "program": "our DFT code", "known_error": "In our tests on 61 crystals, our DFT code and VASP agreed within 0.05 eV on a centre and 1 point on a share nine times in ten, but another choice of orbitals often changes a share by 10 to 60% of itself, and typically moves a centre by 0.1 eV, or by 0.3 for an early metal's d and 0.7 for a metal's p."}, "notes": ["Our DFT code projects the states on free atoms' orbitals, made orthogonal by Löwdin's method, and our own script averages over energy, so counts and shares are approximate.", "A shell's centre is the mean energy of the middle 80% of its filled states, over all its element's atoms, and its marks are the means around their 10% and 90% points. Its count includes its share of the bonds, so a formally empty shell has one too.", "What a shell has below the lowest energy that is counted, as in the 2s bands of N, O and F, is left out, so its count can be short.", "Energies are from the Fermi level, and states are counted down to −12 eV, or −17 for Ge 4s. A shell may have gaps between its marks, so its centre is a mean and needn't be a level. Weight in a distant band can pull a mark far out, and the centre too.", "Densities of states are of both spins, and are converged to about 5%, except beside narrow peaks and in dips. Those at the Fermi level are averaged over about 0.1 eV, so beside a steep edge they take in its tail.", "The rest of the states lies in shells that aren't named, such as most elements' outer s, or in no orbital, as between the atoms. Most metals' empty p shells aren't projected on, so their neighbours' counts and shares take in part of that weight.", "The remaining notes are on the crystal's structure and ground state.", "r²SCAN can give a metal moments that are too large, or that the real one lacks, and can choose the wrong order."], "values": {"filled_shells": {"Cr 3d": {"electrons_per_atom": 4.8, "centre_eV": -2.74, "lower_mark_eV": -6.2, "upper_mark_eV": -0.6}, "Ge 4s": {"electrons_per_atom": 1.4, "centre_eV": -9.31, "lower_mark_eV": -12.2, "upper_mark_eV": -4.6}, "Ge 4p": {"electrons_per_atom": 2.8, "centre_eV": -4.01, "lower_mark_eV": -8.4, "upper_mark_eV": -1.2}, "N 2p": {"electrons_per_atom": 4.2, "centre_eV": -5.65, "lower_mark_eV": -7.2, "upper_mark_eV": -2.7}}, "states_at_the_fermi_level_per_eV_per_atom": 0.69, "mean_states_per_eV_per_atom_in_ranges_from_the_fermi_level": {"−1.5 to 0 eV": 0.58, "−0.3 to 0 eV": 0.75, "0 to 0.3 eV": 0.55, "0 to 1.5 eV": 0.46}, "shares_at_the_fermi_level_percent": {"Cr 3d": 76, "Ge 4p": 13, "N 2p": 6, "Ge 4s": 2, "the rest": 4}, "states_at_the_fermi_level_per_eV_per_atom_of_its_element": {"Cr 3d": 1.05, "Ge 4s": 0.047, "Ge 4p": 0.35, "N 2p": 0.16}}, "structure": {"cell": {"a": 3.052, "b": 4.974, "c": 12.361}, "sites": [["Cr", "8f", 0, 0.3445, 0.0922], ["Ge", "4c", 0, 0.6873, 0.25], ["N", "4a", 0, 0, 0]], "relaxed_in": "r²SCAN", "starting_structure": "a calculated one from the Open Quantum Materials Database"}, "ground_state": {"method": "r²SCAN", "program": "our DFT code", "energy_above_hull_meV_per_atom": 84, "magnetic_order": "antiferromagnetic"}, "notes_on_the_results": {"notes": ["Within 1.5 eV of the Fermi level the density of states, per eV and atom and averaged over about 0.1 eV, is highest (0.95) at −1.45 eV. It stays above half of that from −2.38 to −0.88 eV, which reaches beyond those 1.5 eV. Within 1.5 eV of the Fermi level it is lowest (0.23) at −0.60 eV.", "The remaining notes are on the crystal's structure and ground state.", "The crystal's relaxation began in space group P6_3/mmc with 8 atoms in the primitive cell, and didn't keep that symmetry."]}, "run_times": {"this_property": ["Our DFT code, r²SCAN single point with density of states (16 atoms, 252 k-points, 1,638-point k-mesh for the density of states, spin-polarised): 89 s on 16 vCPUs (Intel Xeon)."]}}